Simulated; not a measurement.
{"formula": "KZnAuSe2", "space_group": "Cmme", "property": "Mössbauer parameters", "of": {"nucleus": "197Au"}, "method": {"name": "r²SCAN+rVV10", "program": "dft", "known_error": "Those of linear gold(I) were 11 to 38% too small, and those of square-planar gold(III) up to 1.9 mm/s off, most of all where the measured one is near zero."}, "notes": ["Spin–orbit coupling is left out, which can move the gradients at and beside Au. In our tests it moved some heavy elements' by next to nothing, and Bi's in Bi₂Se₃ by over half.", "The remaining notes are on the crystal's structure and ground state.", "The gap in r²SCAN+rVV10 is typically 20 to 30% too narrow, by our tests."], "structure": {"cell": {"a": 6.025, "b": 13.279, "c": 6.503}, "sites": [["K", "4g", 0, 0.25, 0.2579], ["Zn", "4a", 0.25, 0, 0], ["Au", "4d", 0, 0, 0.5], ["Se", "8m", 0, 0.1115, 0.7978]], "relaxed_in": "r²SCAN+rVV10", "starting_structure": "a calculated one, made by putting other elements into a structure from the Materials Project or the Crystallography Open Database and relaxing it with the learned potential PET-OMat"}, "values": {"sites": {"Au": {"isomer_shift_mm_per_s": null, "quadrupole_splitting_mm_per_s": -4.99, "Vzz_1e21_V_per_m2": -43.3, "asymmetry": 0.74, "Vzz_axis": "towards a neighbouring Se"}}}, "ground_state": {"method": "r²SCAN+rVV10", "program": "dft", "energy_above_hull_meV_per_atom": 30, "magnetic_order": "none"}, "notes_on_the_results": {"notes": ["The parameters are for atoms at rest. Velocities are for the γ ray of 77.3 keV. The splitting has the sign of eQVzz, for the ground level's tabulated quadrupole moment Q of +547 mb (Stone, IAEA, INDC(NDS)-0833, 2021).", "At Au the isomer shift comes out as +1.94 mm/s.", "By Löwdin's projections in the DFT code, Au's d orbitals hold 9.74 electrons, and dxy + dx²−y² − (dxz + dyz)/2 − dz² is +0.19, with z along the axis of Vzz. These counts move charge from anions to cations, so they compare only between sites with like neighbours, and to about 0.03 electron. A positive imbalance makes Vzz more positive, but uneven p orbitals, which aren't counted, often outweigh it.", "The isomer shift is against a source in Pt, from the density at the nucleus by a straight line that is fitted to the measured shifts of 12 sites. It misses those by nearly a fifth of their range, so the shift isn't given as a value."]}, "run_times": {"this_property": ["r²SCAN+rVV10 single point with electric field gradients (10 atoms, 144 k-points): 44 s on 4 vCPUs (Intel Xeon).", "r²SCAN+rVV10 single point (10 atoms, 144 k-points): 43 s on 4 vCPUs (Intel Xeon).", "Together these used 5.8 vCPU-minutes."]}}